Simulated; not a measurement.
{"fragment": "CHCHCCHC", "formula": "C5H3", "face": "C49-TiSi₂(021)", "about": "Part of a network of reactions for the thermal atomic layer deposition of TiSi2 on itself. The slab was cut from the crystal at rev-vdW-DF2's lattice (a = 3.537, b = 13.585, c = 3.572 Å), and is 8.6 Å thick, with its lowest 56% of atoms held and Si outermost. In rev-vdW-DF2 it had the lowest surface energy, by only 0.1%, of 34 endings of 9 low-index faces that aren't polar, each in its smallest cell, at chemical potentials midway between those of the film's equilibria with its two neighbouring solids. In rev-vdW-DF2's tests of this slab with Cl, CO and an adatom, a finer k-mesh than the energies' moved an energy of adsorption by up to 0.010 eV (0.7%), a wider cell (where the site was the same) by 0.01 eV (0.8%), and more held layers by 0.04 eV (3.3%), where the percentages are of those energies' mean size. By rev-vdW-DF2's static energies this ending would take up more Si even at the film's Si-poor limit, so a lone fragment here binds to a face that would probably be partly covered. The solid TiSi2 of a cycle's reactions is the usual form, against which this one's static energy is -0.015 eV an atom in rev-vdW-DF2. The film is taken to be this form of the crystal, though it may grow in another, or be amorphous.", "method": "Plane-wave PAW DFT. rev-vdW-DF2 made the structures and vibrations, from starts that learned potentials proposed, and r²SCAN+rVV10, optB88-vdW and RPBE are single points on those structures. optB88-vdW is close kin to rev-vdW-DF2, so their agreement shows little, and RPBE has no dispersion, so it binds large fragments too weakly. A star marks what is adsorbed. Each fragment is alone in its cell on a clean face, where a film that grows is crowded and rough. Energies are electronic, with no zero-point energy unless they say so. The slab is Ti30Si60, with its lowest 50 atoms held, in a cell of 1.36 nm² by 25 Å, with a dipole correction. Its k-mesh is 2×2 shifted for structures and 3×3 for energies, which are extrapolated from a Gaussian smearing of 0.2 eV. Each energy had a search for lower electronic states. rev-vdW-DF2's also tested for a magnet, and the other methods have spin only where it found one. Free molecules and solids were relaxed in rev-vdW-DF2 too, in cells and meshes of their own, and each method has one cutoff for them and the slab. Atoms count as bonded within 1.22 times the sum of their covalent radii plus 0.1 Å, and hollows of different stacking aren't told apart. Wavenumbers are with the slab held still, so by the reduced mass the stretch of a bond to one of its atoms is too low, by up to about half where that atom is much the lighter.", "search": "The learned potential PET-MAD relaxed 112 starts, which were made by docking it at random sites. It then tried 96 changes to the lowest. Another learned potential relaxed 144 more starts. DFT relaxed 2 of the proposed structures.", "known_errors": ["Against 9 binding energies of H, O and small molecules on Ru, Rh and Ir, derived from measurements, the mean absolute error was 0.33 eV (29% of the mean size) in rev-vdW-DF2, 0.49 (43%) in r²SCAN+rVV10, 0.33 (29%) in optB88-vdW and 0.29 (25%) in RPBE. In rev-vdW-DF2, all of them were too strong. RPBE's error is mostly that of NH₃ and two alkanes, which it binds too weakly or not at all. In rev-vdW-DF2, 7 differences between them of over 0.2 eV (0.61 on average) were 25% off, and 100% had the right sign. So rev-vdW-DF2 missed our pass mark (0.2 eV and 25%, with differences under 50% off and 85% right in sign). Trends between faces are barely tested. No measured case had a halogen, a precursor or a large ligand, or was on Mo or a compound.", "A random 75 early fragments were searched again, about three times as hard and from another seed. In rev-vdW-DF2 that found a state over 0.1 eV lower (3% of a mean formation energy) in 6 of them, by at most 0.8 eV. The larger ones among them had had about 50 to 65 starts on PET-MAD, where later ones have 112."], "first_starts_that_became_something_else_on_PET-MAD": {"cyclo[C(CHCH)CCH]*": 6, "[CH][CH]1[C]2[CH][C]21*": 1}, "formation_energy_eV": {"reaction": "5 CH4(g) → CHCHCCHC* + 8.5 H2(g)", "rev-vdW-DF2": 5.27, "r²SCAN+rVV10": 6.03, "optB88-vdW": 5.28, "RPBE": 7.05, "range": "1.78 eV, 30% of their mean size (0.76 eV without RPBE)", "signs": "agree"}, "in_rev-vdW-DF2": {"bonded": "C to 1 Si and 2 Ti; C to 1 Ti; C to 1 Si and 1 Ti (×2)", "bonds_to_the_slab_Å": {"C1–Si(s)": [1.89], "C1–Ti(s)": [2.17, 2.26], "C2–Ti(s)": [2.31], "C4–Si(s)": [1.89], "C4–Ti(s)": [2.33], "C7–Si(s)": [1.86], "C7–Ti(s)": [2.48]}, "own_bonds_Å": {"C1–C2": 1.41, "C2–H3": 1.1, "C2–C4": 1.44, "C4–C5": 1.47, "C5–H6": 1.1, "C5–C7": 1.4, "C7–H8": 1.1}, "bader_charge_e": -2.93, "bader_charges_e": {"C1": -1.19, "C2": -0.09, "H3": 0.03, "C4": -0.82, "C5": -0.04, "H6": 0.04, "C7": -0.89, "H8": 0.05}, "work_function_eV": {"clean": 4.95, "with_it": 4.59}, "d_band_centre_of_the_bonded_atoms_when_clean_eV": 1.01, "largest_move_of_a_slab_atom_Å": 0.28, "wavenumbers_cm-1": "162 228 330 338 409 426 454 490 561 615 663 704 860 905 1030 1132 1194 1249 1310 1337 1402 2923 2964 3013", "poses_and_their_eV_above_it_on_the_structures_mesh": [["C to 1 Si and 2 Ti; C to 1 Ti; C to 1 Si and 1 Ti (×2)", 0.0], ["C to 2 Si and 2 Ti; C to 1 Ti (×2); C to 1 Si and 1 Ti (×2)", 0.15]], "structure_Å": "C1 0.00 0.00 0.44; C2 0.62 -1.03 1.17; H3 1.36 -0.74 1.95; C4 0.70 -2.43 0.81; C5 1.89 -3.11 1.32; H6 2.35 -2.58 2.17; C7 2.54 -4.29 0.96; H8 3.37 -4.58 1.62; Ti(s) 1.24 -1.15 -1.05; Ti(s) -1.35 0.98 -0.95; Si(s) 1.10 1.50 0.11; Si(s) -0.49 -3.26 -0.40; Ti(s) 3.84 -3.42 -0.95; Si(s) 2.06 -5.47 -0.40"}, "run_times": ["a search for a fragment's poses with the learned potential PET-MAD (98 atoms): 760 s on 16 vCPUs (AMD EPYC).", "relaxations with a learned potential, and not DFT (98 atoms): 21 s on one shared H100.", "rev-vdW-DF2 relaxation of a slab, 3 runs (90 to 98 atoms): 52 to 166 s each on 16 vCPUs (AMD EPYC, Intel Xeon).", "rev-vdW-DF2 single point on a slab, with a search for lower electronic states, 3 runs (90 to 98 atoms): 31 to 325 s each on 16 vCPUs (AMD EPYC, Intel Xeon).", "r²SCAN+rVV10 single point on a slab, with a search for lower electronic states, 2 runs (90 to 98 atoms): 119 to 219 s each on 16 vCPUs (AMD EPYC, Intel Xeon).", "optB88-vdW single point on a slab, with a search for lower electronic states, 2 runs (90 to 98 atoms): 33 to 52 s each on 16 vCPUs (AMD EPYC).", "RPBE single point on a slab, with a search for lower electronic states, 2 runs (90 to 98 atoms): 40 to 44 s each on 16 vCPUs (AMD EPYC).", "rev-vdW-DF2 force constants of an adsorbate by finite differences in the DFT code, 2 runs (98 atoms): 387 to 824 s each on 16 vCPUs (Intel Xeon)."]}